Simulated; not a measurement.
{"formula": "La2CoSi", "space_group": "P2_1/m", "property": "orbital make-up of the electronic states", "method": {"name": "r²SCAN, with Löwdin's projections of the states", "program": "our DFT code", "known_error": "In our tests on 61 crystals, our DFT code and VASP agreed within 0.05 eV on a centre and 1 point on a share nine times in ten, but another choice of orbitals often changes a share by 10 to 60% of itself, and typically moves a centre by 0.1 eV, or by 0.3 for an early metal's d and 0.7 for a metal's p."}, "notes": ["Our DFT code projects the states on free atoms' orbitals, made orthogonal by Löwdin's method, and our own script averages over energy, so counts and shares are approximate.", "A shell's centre is the mean energy of the middle 80% of its filled states, over all its element's atoms, and its marks are the means around their 10% and 90% points. Its count includes its share of the bonds, so a formally empty shell has one too.", "Energies are from the Fermi level, and states are counted down to −12 eV, or −17 for La 5d and Si 3p. A shell may have gaps between its marks, so its centre is a mean and needn't be a level. Weight in a distant band can pull a mark far out, and the centre too.", "Densities of states are of both spins, and are converged to about 5%, except beside narrow peaks and in dips. Those at the Fermi level are averaged over about 0.1 eV, so beside a steep edge they take in its tail.", "The rest of the states lies in shells that aren't named, such as most elements' outer s, or in no orbital, as between the atoms. Most metals' empty p shells aren't projected on, so their neighbours' counts and shares take in part of that weight.", "The d shell of La is wide enough to take in part of the neighbours' states, so its weight in the filled states and at the Fermi level can be too high.", "The f shell of La is empty in the free atom, so its count is mixed in from other states, and its weight in the filled states and at the Fermi level depends much on the projection.", "The remaining notes are on the crystal's structure and ground state.", "r²SCAN puts the magnetic metals Cr, Fe and Co too low in energy beside many of their compounds, so one that has been made can seem unstable, most of all where that element is among its competing phases.", "r²SCAN can give a metal moments that are too large, or that the real one lacks, and can choose the wrong order."], "caution": "The crystal's structure or ground state is in some doubt; see the notes after the results.", "values": {"filled_shells": {"La 5d": {"electrons_per_atom": 2.2, "centre_eV": -1.78, "lower_mark_eV": -5.2, "upper_mark_eV": -0.3}, "La 4f": {"electrons_per_atom": 0.2, "centre_eV": -1.34, "lower_mark_eV": -3.4, "upper_mark_eV": -0.3}, "Co 3d": {"electrons_per_atom": 7.9, "centre_eV": -1.63, "lower_mark_eV": -2.8, "upper_mark_eV": -0.7}, "Si 3p": {"electrons_per_atom": 3.0, "centre_eV": -2.32, "lower_mark_eV": -3.7, "upper_mark_eV": -0.5}}, "states_at_the_fermi_level_per_eV_per_atom": 0.81, "mean_states_per_eV_per_atom_in_ranges_from_the_fermi_level": {"−1.5 to 0 eV": 1.19, "−0.3 to 0 eV": 0.77, "0 to 0.3 eV": 0.79, "0 to 1.5 eV": 0.98}, "shares_at_the_fermi_level_percent": {"La 5d": 50, "Co 3d": 19, "Si 3p": 13, "La 4f": 5, "the rest": 14}, "states_at_the_fermi_level_per_eV_per_atom_of_its_element": {"La 5d": 0.8, "La 4f": 0.074, "Co 3d": 0.6, "Si 3p": 0.43}}, "structure": {"cell": {"a": 6.054, "b": 4.329, "c": 8.206, "beta": 109.89}, "sites": [["La", "2e", 0.2281, 0.25, 0.4181], ["La", "2e", 0.2311, 0.25, 0.9568], ["Co", "2e", 0.4942, 0.25, 0.7531], ["Si", "2e", 0.6578, 0.25, 0.2883]], "relaxed_in": "r²SCAN", "starting_structure": "a calculated one from the Alexandria database"}, "ground_state": {"method": "r²SCAN", "program": "our DFT code", "energy_above_hull_meV_per_atom": 89, "magnetic_order": "antiferromagnetic"}, "notes_on_the_results": {"notes": ["Within 1.5 eV of the Fermi level the density of states, per eV and atom and averaged over about 0.1 eV, is highest (1.62) at −1.35 eV. Within 1.5 eV of the Fermi level it is lowest (0.71) at +0.25 eV.", "The remaining notes are on the crystal's structure and ground state.", "Another structure of this formula, one from Alexandria in space group R3m, lies 32 meV per atom below the crystal."]}, "run_times": {"this_property": ["Our DFT code, r²SCAN single point with density of states, 2 runs (16 atoms, 144 k-points, 825-point k-mesh for the density of states, spin-polarised): 5.7 to 7.7 min each on 16 vCPUs (Intel Xeon)."]}}